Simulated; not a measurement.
{"formula": "Cu2MgSiTeSe3", "space_group": "Cm", "property": "point defect", "of": {"defect": "N on Te's site"}, "method": {"name": "DD-RSH-CAM supercell at one k-point, with the atoms held where r²SCAN left them after a search in PBEsol, and corrected for its size", "program": "VASP 6.6.1, with our DFT code for the band gap and the permittivities, and pydefect 0.10.1 for the correction", "known_error": "Four deep acceptors' levels were 0.4 to 1.2 eV deeper than measured."}, "notes": ["Charges from +1 to −1 were calculated, in a supercell of 48 atoms whose images lie 10.7 Å apart. There, at one mean-value k-point, away from Γ, VASP relaxed eight defect structures with PBEsol, and then, with r²SCAN, the best at each charge that the defect held. A relaxation stops, often at its first step in the second functional, once it is predicted to gain under 4 meV more in the first or 8 meV in the second, and that gain is counted. One that runs out of steps may have up to 50 meV left. The size correction (after Kumagai and Oba) uses a static permittivity of 9.5 to 10.0 by axis.", "Only the nearest neighbours are listed, so longer bonds may be left out.", "A shallow level's depth isn't the hybrid's own, since the model takes its mass and permittivity from the study in r²SCAN.", "The remaining notes are on the crystal's structure and ground state.", "r²SCAN puts Cu's and Ag's filled d levels too high, so such a compound's gap is typically 0.6 to 1.1 eV too narrow, and can close."], "caution": "Some of these results are doubtful; see the notes after them.", "structure": {"cell": {"a": 8.221, "b": 8.182, "c": 6.846, "beta": 125.95}, "sites": [["Cu", "4b", 0, 0.2374, 0], ["Mg", "2a", 0.4959, 0, 0.4671], ["Si", "2a", 0.9797, 0, 0.4823], ["Te", "2a", 0.3571, 0, 0.7535], ["Se", "2a", 0.885, 0, 0.7397], ["Se", "4b", 0.3611, 0.2746, 0.2292]], "relaxed_in": "r²SCAN", "starting_structure": "a calculated one from the Open Quantum Materials Database"}, "values": {"host_band_gap_eV": 2.27, "stable_charges": [0, -1], "transition_levels": [{"charges": "0/-1", "above_valence_band_eV": 0.08, "below_conduction_band_eV": 2.19, "kind": "shallow acceptor"}]}, "ground_state": {"method": "r²SCAN", "program": "our DFT code", "energy_above_hull_meV_per_atom": 49, "magnetic_order": "none"}, "notes_on_the_results": {"notes": ["VASP then ran DD-RSH-CAM on two of the defect's structures and on the perfect cell, with the atoms held. Those are the states that were stable in r²SCAN or might become so, and the hybrid hasn't tested any other charge. The valence-band top is the perfect cell's highest level, moved by r²SCAN's step from its k-point to the true top, and the gap of 2.3 eV is DD-RSH-CAM's by our DFT code. These values leave out spin–orbit coupling, which narrows the ground state's gap by 0.04 eV. DD-RSH-CAM's share of exact exchange falls from 100% at short range to 13% at long range, which is the inverse of the crystal's electronic permittivity, and is half way between at 0.4 Å. In our tests DD-RSH-CAM gives Cu₂O its measured gap, but makes those of CuCl, CuBr and CuI 0.5 to 0.8 eV too wide.", "As the Fermi level rises through the gap, the defect's charge goes from 0 to −1. (0/−1) is shallow: no deeper state of its hole was found, and a hydrogen-like model with a calculated band mass of 0.56 free-electron masses binds it by roughly 0.08 eV. No positive state was found to be stable in the gap.", "Counting from the valence-band top, the study from r²SCAN's energies, in HSE06's gap of 1.8 eV, has (0/−1) shallow, about 0.08 eV from the valence-band top by a hydrogen-like model.", "At a charge of −1, it has 1 Si at 1.70 Å, 2 Cu at 1.99 Å and 1 Mg at 2.06 Å, where Te had 1 Si at 2.51 Å, 2 Cu at 2.55 Å and 1 Mg at 2.79 Å, and lies 0.4 Å off the site, and 2 Cu atoms have moved 0.8 Å towards the defect's site.", "In DD-RSH-CAM some of the charge is in a band at a charge of 0, so that state is left out.", "At a charge of −1, DD-RSH-CAM leaves a force of 1.0 eV/Å, net of any in the perfect cell, on an atom, so that state might gain up to some tenths of an eV by relaxing.", "These further numbers aren't settled. A state at a charge of 0 isn't counted, since some of the charge is in a band. If it is counted, then by DD-RSH-CAM's own states, at 0 and −1, (0/−1) lies 0.21 eV above the valence-band top. The energy of so spread a hole depends on the cell. At its one k-point, the perfect crystal's highest filled level lies 0.19 eV below the valence-band top, and the hole gains up to 0.23 eV by exchange with itself."]}, "run_times": {"this_property": ["Our DFT code, r²SCAN DFPT permittivity and Born charges with their ground state (8 atoms, 128 k-points, 432-point k-mesh for the density and further k-points of its own for the field's response): 2.2 min on 16 vCPUs (Intel Xeon).", "Our DFT code, RPA@r²SCAN dielectric matrix at one q-point with its ground state (8 atoms, 4 k-points, 778 empty bands, 150 eV screening cutoff): 23 s on 16 vCPUs (AMD EPYC).", "Our DFT code, DD-RSH-CAM single point (8 atoms, 75 k-points): 1.9 min on 16 vCPUs (AMD EPYC).", "Our DFT code, DD-RSH-CAM's screened stand-in single point with band energies (8 atoms, 75 k-points, bands at 4 k-points): 2.5 min on 16 vCPUs (AMD EPYC).", "Our DFT code, r²SCAN single point (8 atoms, 60 k-points): 10 s on 4 vCPUs (AMD EPYC).", "Our DFT code, HSE06 single point with band energies (8 atoms, 75 k-points, bands at 4 k-points): 1.7 min on 16 vCPUs (AMD EPYC).", "Our DFT code, r²SCAN single point with band energies (8 atoms, 5×5×5 k-mesh, bands at 4 k-points): 16 s on 4 vCPUs (AMD EPYC).", "Our DFT code, r²SCAN DFPT Γ-point phonons, permittivity and Born charges with their ground state (8 atoms, 128 k-points, 432-point k-mesh for the density and further k-points of its own for the field's response): 2.3 min on 16 vCPUs (AMD EPYC).", "pydefect, finite-size charge corrections, 8 runs: 2 to 4 s each on 4 vCPUs, summing to 28 s.", "Its runs, timed or not, include those on the perfect crystal, and the semilocal search for the defect's structures."]}}